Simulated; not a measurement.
{"film": "TiSi2", "face": "C54-TiSi₂(131)", "precursor": "Ti(N(CH3)2)4", "co_reactants": ["SiCl4", "H2"], "about": "A calculated cycle of thermal atomic layer deposition (ALD), in growth on one face of the film itself, so it says nothing of nucleation on another material. Its values are calculated, and use a measurement only where they say so. The precursor and the process may never have been tried, and volatility wasn't calculated. * marks an adsorbed species, (g) a gas and (s) a solid. Formulas show which atoms are joined, and no multiple bonds.", "caveat": "In rev-vdW-DF2's tests of this slab with Cl, CO and an adatom, a finer k-mesh than the energies' moved an energy of adsorption by up to 0.01 eV (0.8%), a wider cell (where the site was the same) by 0.008 eV (0.5%), and more held layers by 0.01 eV (0.7%), where the percentages are of those energies' mean size. By rev-vdW-DF2's static energies this ending would take up more Si even at the film's Si-poor limit, so a lone fragment here binds to a face that would probably be partly covered. The film is taken to be this form of the crystal, though it may grow in another, or be amorphous.", "series": ["Thermal ALD on C54-TiSi₂(131) with SiCl4 and then H2, in which the metal's precursor changes", "Thermal ALD on C54-TiSi₂(131) from Ti(N(CH3)2)4, in which the co-reactant changes", "Thermal ALD from Ti(N(CH3)2)4 and SiCl4 and then H2, in which the film or its face changes"], "conditions": "Ti(N(CH3)2)4 at 10 Pa for 2 s, then SiCl4 at 100 Pa for 10 s, then H2 at 100 Pa for 10 s, each followed by 5 s in vacuum.", "method": {"slab": "The slab was cut from the crystal at rev-vdW-DF2's lattice (a = 4.805, b = 8.267, c = 8.541 Å), and is 7.5 Å thick, with its lowest 50% of atoms held and Si and Ti outermost. In rev-vdW-DF2 its surface energy is 10% above that of the lowest face that was tried, (111), at chemical potentials midway between those of the film's equilibria with its two neighbouring solids.", "dft": "Plane-wave PAW DFT in our DFT code. Each adsorbed fragment and each step was calculated alone on a slab about 11 to 14 Å wide. Learned potentials proposed poses and paths, and rev-vdW-DF2 gave the structures and the adsorbates' harmonic vibrations. r²SCAN+rVV10, optB88-vdW and RPBE are single points on those. optB88-vdW is close kin to rev-vdW-DF2, so their agreement shows little. RPBE has no dispersion, and can leave a molecule unbound on those structures, which acts as a false barrier to its landing, so its kinetics means little for bulky precursors.", "network": "The steps were listed by rule: the loss of each ligand, the scissions of small fragments, chosen transfers of H and of ligands, and the ways to volatile products. A step outside that list may be faster. A metal complex or silane that any of our cycles doses is taken only in the pose in which it lands, even where a step makes it on the face. Some have a form that is lower by 0.2 to about 2 eV, so such a step can be far too slow. A larger ligand breaks down only by the one or two routes that a rough search with the learned potential PET-MAD found easiest, and takes H in one order. That choice matters: for one Ru precursor, adding other cycles' carbon fragments cut the growth 7 to 600 times, and the precursor's own deposition thousands of times.", "rates": "Harmonic transition-state theory, on the adsorbates' own modes less a saddle's lowest, with those under 50 cm⁻¹ raised to that, and ideal gases with their full entropy. There's no tunnelling, and equivalent paths count once. Diffusion and a molecule's landing in its adsorbed state are assumed to have no barrier. An atom joins or leaves a solid, with no barrier, as a bare adatom. On a flat face a lone one usually lies well above the solid, so the last ligand may leave more easily at a real step or island. A metal atom can also do so with one of the face's O, as at a kink, and in a further run with one halogen. Either can give etching, which may or may not be real. Where DFT's layers of a compound film's own elements, or of Al or Zn, gather into islands, atoms also pass straight between those and the solids, which can speed etching as well as growth, though a step's values are a lone adatom's. Other atoms first have to leave theirs.", "simulation": "Our own mean-field rate equations, with 15 sites a nm² and nothing fitted to measurements, ran from the clean face for up to 100 cycles. Residues can go on building up for thousands, so even a growth that isn't marked as still changing may later fall, or stop. By-products never return, one with a metal, Si or B but no C or H leaves no faster than its vapour pressure in that functional allows (where it isn't also a reactant, and the calculated solids and 100 Pa of O2 can make it up; RPBE's is often many powers of ten above the others', and can give false etching), and the face keeps its structure. In a cycle, residues stay on top and block the face, and a solid that their chemical potentials favour is only noted. The precursor was also run by itself, on the steps that all its cycles on this face share, and once more with its metal's carbides, nitrides, oxides and phosphides free to grow and one atomic layer of the film within reach. Any carbon of its own can also become graphite, with no barrier, in a third such run, and in no other. In those three its own O, and its N except on a nitride, are crowded as its other fragments are. No other solid has a surface of its own, so the model can miss the growth of an oxide that ends a real window. The cycles ended sooner only where they repeated exactly, or were very slow to integrate. Any others are marked as still changing if their deposit varied by over 5% plus 0.005 atoms a nm² in the last 30, unless they swing. A swing's mean can depend on the time steps. The metal and each calculated compound of the film's two elements can grow, with no barrier to nucleation or to mixing, though a bare metal atom reaches a compound only through its pure solid, and one atomic layer of the earlier film can react in each cycle, or in the whole of a reactant's run by itself. Many windows rest on that depth. Si or B that nothing takes up stays adsorbed, so its dose limits itself by assumption. Bare foreign adatoms that are under 1e-20 a site name no solid, unless the face also holds islands of them, or bare carbon chains.", "crowding": "A fragment's binding weakens as in DFT's layers of it, or of one with the same two or more atoms other than H, and steeply beyond the densest, which a small cell can make too sharp for a large ligand. Any other, and NH3, is raised by the layer's spreading pressure times its van der Waals footprint, and if it's volatile by at most its binding. Any attraction in DFT's layers is left out, unless single atoms gather into islands. A gas with a calculated vapour pressure counts as volatile above 1e-4 Pa, a sharp switch that can itself start or stop the growth. Only this cycle's own layers lend their curves, so another cycle on this face may crowd the same fragment differently. A molecule that may lie on top of the layer takes almost no room, so one that evaporates slowly can pile up past a layer. A metal complex's saddle is raised as its reactants are, and any other by the mean of its two sides. There are no hydrogen bonds between unlike species, so NH3 and H2O are hindered too much. In 5678 of our rev-vdW-DF2 calculations of a fragment or a saddle in a layer of another, made after this rule was chosen, the mean rise was 0.52 eV, and 0.80 eV by this rule, whose mean error was 0.50 eV (77% of the rises' mean size). 40% of those layers were of O, CO, Cl or F, and 75% on pure metals. A full layer can jam, since a step's products need their whole size in it, which can give a false lack of growth. Growth can be very sensitive to those sizes: making one residue 7% smaller cut one cycle's a hundredfold, and giving fragments that differ only in H their own sizes, in place of one, moved some onsets by over 200 K, in several functionals alike. The model also assumes that H crowds only H, that bare metal atoms crowd only each other, that a co-reactant's own O, N, halogen, Si, B, Al or Zn species crowd only each other (but for O beside a halide or oxide precursor), and that all the rest crowd each other. In DFT's layers those groups do crowd each other. The assumption stands in for a real layer's defects and for reactions on top of it, so the groups' amounts can add up to more than a real face holds. One further run has a single group. Where a layer was calculated in two cells, and its lone fragment binds more strongly in the wider one than in the narrower, that gain is left out, as is any smaller repulsion."}, "checks_against_measurements": ["This model missed our pass mark against published processes (70% of each outcome right, and temperatures within 50 K, better than guessing their median and 75% in order). So did an earlier version, whose cases guided its changes. It ran at its own doses, on flat faces, and is fitted to no case, but wasn't built blind to any. Growth counted, self-limited or not, at any temperature that the paper tried, unless one foreign solid stayed favoured. The figures are rev-vdW-DF2's. Its new cases are too few for a pass. Of 6 processes that grew the metal, it grew it in 3, but all of those are just old cases with one more dose. In 6 that grew an oxide or a nitride, it grew no metal, but nothing else either. For 7 precursors, its temperatures of decomposition were a mean 219 K from the published ones (42% of the absolute temperature; +162 K with its sign), or 120 K (23%; +40 K) if their carbon can become graphite, against 85 K for guessing their median. Many of the published ones are only upper bounds, and one is disputed. On the old cases, which are no test of the changes, it grew the metal in 19 of the 24 that did (RPBE in 4, and rev-vdW-DF2 in 2 if every adsorbate crowds every other), and wrongly in 3 of the 11 that didn't. It was off by 78 K (16%; +58 K) in 18 lowest reported temperatures of growth, against 47 K for guessing, and by 267 K (50%; +255 K) in 8 of decomposition, or 126 K (24%; +37 K) with graphite, against 86 K. Temperatures outside 50 to 650 °C count as those ends, and without graphite 9 of the 15 precursors didn't decompose below 650 °C. Most of the processes that grew the metal burn the ligands of Ru, Rh or Ir, and none confirms the model's growth from a chloride, or of a silicide or an aluminide.", "The model also missed our pass mark on published processes for Co, Cu, Ni, Pt, W and four nitrides, with no silicide or aluminide among them. They were listed beforehand, but the model was then changed after runs on closely related cycles, and a few weren't calculated. In rev-vdW-DF2 it grew the metal in 13 of 15 that did (7 if every adsorbate crowds every other, and 4 in RPBE), though two of those were only a Cu precursor's own decomposition. The count stayed at 13 until more of nitrogen's steps were added, which made it 14, but that came after these results had been seen, so the gain is no test. It grew the metal in just 2 of 12 more that had been set aside as poorer tests. It grew a conducting nitride in 2 of 10 that did, and only from 450 °C. Of 28 that gave an oxide, another nitride or nothing, it wrongly grew the conductor in 11 (4 with that crowding), and nothing in 14. With O₂ or O₃ as the only co-reactant, all 12 processes of Co, Cu, Ni and W really gave oxides, but it gave the metal in 7. It was off by a mean 122 K (23% of the absolute temperature; +89 K with its sign) in 11 lowest reported temperatures of growth, most of all on the nitrides, against 79 K for guessing their median. In 11 temperatures of decomposition, many only bounds and none on Cu or Ni, it was off by 264 K (51%; +264 K), or 135 K (26%; +84 K) with graphite, against 66 K. Those figures count as 650 °C the 2 that didn't grow below that, and the 7 that didn't decompose (1 with graphite).", "Against the tabulated enthalpies of 26 whole reactions of 12 precursors (halides, carbonyls and RuO₄), for each molecule of precursor, the mean absolute error was 1.57 eV (47% of the mean size) in rev-vdW-DF2, 1.59 (47%) in r²SCAN+rVV10, 1.94 (57%) in optB88-vdW and 1.76 (52%) in RPBE. Every one was too far uphill in every method, so the methods' spread doesn't show this error. VASP repeated three of them in all but RPBE, and was a further 0.05 to 0.36 eV uphill (2% to 13% of the error). In rev-vdW-DF2, 93 differences between them of over 0.3 eV (5.1 on average) were 15% off, and 95% had the right sign. So rev-vdW-DF2 missed our pass mark (0.5 eV and 15%). For 3 that burn two precursors' ligands, the mean absolute error was 5.53 eV (8.9% of the mean size) in rev-vdW-DF2, 4.46 (7.1%) in r²SCAN+rVV10, 5.67 (9.1%) in optB88-vdW and 4.88 (7.8%) in RPBE. So rev-vdW-DF2 missed our pass mark (the same).", "Against 15 barriers of small molecules on Ru, Rh, Ir and NiAl, derived from measurements (three are those of functionals that match molecular beams, one of them RPBE), the mean absolute error was 0.41 eV (46% of the mean size) in rev-vdW-DF2, 0.50 (55%) in r²SCAN+rVV10, 0.35 (39%) in optB88-vdW and 0.16 (18%) in RPBE. On average rev-vdW-DF2 put the 7 from the gas 0.56 eV (77%) too low, the 5 splittings on the surface 0.29 eV (31%) too low and the 3 recombinations 0.28 eV (22%) too high. In rev-vdW-DF2, 29 differences between them of over 0.2 eV (0.87 on average) were 58% off, and 86% had the right sign. So rev-vdW-DF2 missed our pass mark (0.2 eV and 25%, with differences under 50% off and 85% right in sign). RPBE met it. Trends between faces are barely tested. No measured case had a halogen, a precursor or a large ligand, or was on Mo or a silicide.", "Against 9 binding energies of H, O and small molecules on Ru, Rh and Ir, derived from measurements, the mean absolute error was 0.33 eV (29% of the mean size) in rev-vdW-DF2, 0.49 (43%) in r²SCAN+rVV10, 0.33 (29%) in optB88-vdW and 0.29 (25%) in RPBE. In rev-vdW-DF2, all of them were too strong. RPBE's error is mostly that of NH₃ and two alkanes, which it binds too weakly or not at all. In rev-vdW-DF2, 7 differences between them of over 0.2 eV (0.61 on average) were 25% off, and 100% had the right sign. So rev-vdW-DF2 missed our pass mark (0.2 eV and 25%, with differences under 50% off and 85% right in sign). Trends between faces are barely tested. No measured case had a halogen, a precursor or a large ligand, or was on Mo or a compound."], "this_network": {"fragments": 78, "steps": {"with a saddle": 112, "with no saddle on their lowest proposed path": 3, "with an estimated top": 3, "dropped, since a fragment of theirs falls apart by itself": 3, "left out for want of a value": 1}, "layers": 18, "left_out": ["SiCl* + H* → HCl* + Si*"]}, "how_steps_are_given": "Each functional's list is the reaction energy and the barrier (electronic, in eV), and log10 of the rate constant per second at 200, 300 and 400 °C. All are for the bare face, and count from reactants that lie apart, so crowding changes them. A rate is the constant times each reactant's coverage, and a landing's is for one site at its dose's pressure. The bonds and the prefactor are rev-vdW-DF2's, and the prefactor goes with the electronic barrier at 300 °C. The lists of fastest steps rank only scissions, chosen transfers and desorption, and not additions or most other reverse steps, which may be faster.", "cycle": {"simulation": "rev-vdW-DF2's at 375 °C", "outcome": "self-limited growth, off the film's composition, with solid TiN favoured", "its last cycle's balance for each Ti atom, to two figures, without traces but with side reactions, which an endless supply of gas can make huge": "Ti(N(CH3)2)4(g) → Ti(s) + 0.12 HN(CH3)2(g) + 0.088 CH3NCH2(g) + 0.24 C2H4(g) + 3.6 HCN(g) + 2 H2(g) + 3.4 CH4(g) + 0.12 NH3(g)", "route": "One closed route along that cycle's net flows, for one unit of Ti. Others run beside it, so its net reaction needn't be the balance. On balance this route takes up no SiCl4 and H2.", "net": {"reaction": "Ti(N(CH3)2)4(g) → Ti(s) + 4 HCN(g) + 2 H2(g) + 4 CH4(g)", "electronic energy, and free energy at 200, 300 and 400 °C with each gas at 1 bar, in eV": {"rev-vdW-DF2": [7.04, -0.01, -1.28, -2.53], "r²SCAN+rVV10": [7.66, 0.61, -0.65, -1.91], "optB88-vdW": [6.93, -0.12, -1.39, -2.64], "RPBE": [5.07, -1.98, -3.24, -4.5]}, "agreement": "The functionals agree on the sign at 300 °C, where they differ by up to 2.59 eV, or 158% of its mean size.", "by_other_methods": {"about": "Enthalpy at 298 K, partly from measurement. The gases and the solid's free atoms are in each method, in Gaussians, with rev-vdW-DF2's vibrations. The atoms condense by their elements' measured enthalpies of sublimation (CRC Handbook, 2000), and a compound forms from its elements in rev-vdW-DF2. It has no spin–orbit coupling, whose lowering of a heavy atom would put deposition further downhill. No rate or simulation uses it. Against the tabulated enthalpies of 12 reductions of gaseous halides and oxides by H₂, the mean absolute error was 0.46 eV (20% of the mean size) in ωB97M-V, 0.55 (23%) in ωB97M(2) and 0.35 (15%) in CCSD(T). So ωB97M-V missed our pass mark (0.5 eV and 15%). On the 26 reactions by which the slabs' methods were checked, the mean absolute error was 0.72 eV (21% of the mean size) in ωB97M-V, 0.85 (25%) in ωB97M(2) and 0.32 (9.4%) in CCSD(T). On the 3 that burn ligands, the mean absolute error was 1.68 eV (2.7% of the mean size) in ωB97M-V, 1.68 (2.7%) in ωB97M(2) and 0.32 (2.1%) in CCSD(T) (on the 1 that gave a value). No scored case had Rh or Ir.", "enthalpy_at_25_°C_eV": {"CCSD(T)": 4.97, "ωB97M-V": 4.71, "ωB97M(2)": 4.8}}}, "doses": [{"dose": "Ti(N(CH3)2)4", "sum": "Ti(N(CH3)2)4(g) → Ti(s) + 4 HCN(g) + 10 H2(g) + 2 C2*", "steps": [{"step": "Ti(N(CH3)2)4(g) → Ti(N(CH3)2)4*", "rev-vdW-DF2": [-2.84, 0.0, 3.7, 3.7, 3.7], "r²SCAN+rVV10": [-3.1, 0.0, 3.7, 3.7, 3.7], "optB88-vdW": [-2.9, 0.0, 3.7, 3.7, 3.7], "RPBE": [0.13, 0.13, -10.2, -9.7, -9.3]}, {"step": "Ti(N(CH3)2)4* → Ti(N(CH3)2)3* + N(CH3)2*", "note": "Its lowest proposed path had no saddle. Any further barrier is the height of a pose on that path over the lowest one.", "rev-vdW-DF2": [-1.56, 0.12, 12.7, 12.9, 13.1], "r²SCAN+rVV10": [-1.53, 0.2, 11.9, 12.3, 12.6], "optB88-vdW": [-1.58, 0.03, 13.0, 13.1, 13.1], "RPBE": [-2.05, 0.0, 13.0, 13.1, 13.1], "log10_prefactor": 14.0}, {"step": "Ti(N(CH3)2)3* → Ti(N(CH3)2)2* + N(CH3)2*", "rev-vdW-DF2": [-0.16, 1.09, 0.9, 3.0, 4.4], "r²SCAN+rVV10": [-0.09, 1.2, -0.2, 2.0, 3.6], "optB88-vdW": [-0.15, 1.05, 1.4, 3.4, 4.7], "RPBE": [-0.3, 1.05, 1.3, 3.3, 4.7], "bonds_at_the_saddle": "Ti–N 2.89 Å", "log10_prefactor": 12.5}, {"step": "Ti(N(CH3)2)2* → Ti(CH3NCH2)(N(CH3)2)* + H*", "rev-vdW-DF2": [0.17, 0.48, 8.2, 8.8, 9.3], "r²SCAN+rVV10": [0.2, 0.53, 7.6, 8.3, 8.9], "optB88-vdW": [0.17, 0.55, 7.4, 8.2, 8.8], "RPBE": [0.21, 0.66, 6.2, 7.2, 7.9], "bonds_at_the_saddle": "C–H 1.77 Å", "log10_prefactor": 13.0}, {"step": "Ti(CH3NCH2)(N(CH3)2)* → Ti(N(CH3)2)* + CH3NCH2*", "rev-vdW-DF2": [0.89, 1.59, -4.1, -1.2, 0.8], "r²SCAN+rVV10": [0.96, 1.82, -6.5, -3.2, -0.9], "optB88-vdW": [0.96, 1.65, -4.8, -1.8, 0.3], "RPBE": [1.04, 1.82, -6.5, -3.2, -0.9], "bonds_at_the_saddle": "Ti–N 2.77 Å", "log10_prefactor": 12.8}, {"step": "Ti(N(CH3)2)* → Ti(CH3NCH2)* + H*", "rev-vdW-DF2": [0.27, 0.58, 7.7, 8.6, 9.2], "r²SCAN+rVV10": [0.29, 0.6, 7.5, 8.4, 9.0], "optB88-vdW": [0.28, 0.64, 7.1, 8.0, 8.7], "RPBE": [0.26, 0.63, 7.2, 8.1, 8.8], "bonds_at_the_saddle": "C–H 1.53 Å", "log10_prefactor": 13.7}, {"step": "Ti(CH3NCH2)* → Ti* + CH3NCH2*", "note": "Its lowest proposed path had no saddle. Any further barrier is the height of a pose on that path over the lowest one.", "rev-vdW-DF2": [0.35, 0.7, 5.8, 7.1, 8.1], "r²SCAN+rVV10": [0.35, 0.72, 5.6, 7.0, 8.0], "optB88-vdW": [0.38, 0.69, 5.8, 7.2, 8.2], "RPBE": [0.56, 0.78, 5.0, 6.5, 7.5], "log10_prefactor": 13.3}, {"step": "N(CH3)2* → CH3NCH2* + H*", "times": "2", "rev-vdW-DF2": [-0.03, 1.08, 1.3, 3.1, 4.3], "r²SCAN+rVV10": [-0.08, 1.05, 1.7, 3.4, 4.6], "optB88-vdW": [0.04, 1.2, 0.1, 2.1, 3.4], "RPBE": [0.3, 1.47, -2.8, -0.4, 1.4], "bonds_at_the_saddle": "C–H 1.64 Å", "log10_prefactor": 12.6}, {"step": "CH3NCH2* → CH3NCH* + H*", "times": "4", "rev-vdW-DF2": [0.11, 0.6, 8.6, 9.5, 10.1], "r²SCAN+rVV10": [0.14, 0.67, 7.8, 8.9, 9.6], "optB88-vdW": [0.14, 0.66, 8.0, 9.0, 9.7], "RPBE": [0.22, 0.7, 7.5, 8.5, 9.3], "bonds_at_the_saddle": "C–H 1.68 Å", "log10_prefactor": 14.7}, {"step": "CH3NCH* → CH3NC* + H*", "times": "4", "rev-vdW-DF2": [0.45, 0.75, 7.5, 8.7, 9.5], "r²SCAN+rVV10": [0.56, 0.85, 6.4, 7.8, 8.7], "optB88-vdW": [0.44, 0.8, 7.0, 8.3, 9.2], "RPBE": [0.41, 0.71, 7.9, 9.0, 9.8], "bonds_at_the_saddle": "C–H 1.67 Å", "log10_prefactor": 15.3}, {"step": "CH3NC* → CH2NC* + H*", "times": "4", "rev-vdW-DF2": [0.5, 0.84, 4.7, 6.0, 6.9], "r²SCAN+rVV10": [0.54, 0.87, 4.4, 5.7, 6.7], "optB88-vdW": [0.49, 0.9, 4.1, 5.5, 6.5], "RPBE": [0.56, 1.02, 2.7, 4.4, 5.5], "bonds_at_the_saddle": "C–H 1.74 Å", "log10_prefactor": 13.4}, {"step": "CH2NC* → CN* + CH2*", "times": "4", "rev-vdW-DF2": [-0.79, 0.99, 2.7, 4.4, 5.7], "r²SCAN+rVV10": [-0.95, 1.01, 2.5, 4.3, 5.5], "optB88-vdW": [-0.74, 1.0, 2.6, 4.3, 5.6], "RPBE": [-0.48, 1.2, 0.5, 2.6, 4.1], "bonds_at_the_saddle": "N–C 2.00 Å", "log10_prefactor": 13.1}, {"step": "CH2* → CH* + H*", "times": "4", "rev-vdW-DF2": [0.16, 0.8, 5.6, 7.0, 7.9], "r²SCAN+rVV10": [0.13, 0.88, 4.8, 6.2, 7.3], "optB88-vdW": [0.1, 0.83, 5.3, 6.7, 7.6], "RPBE": [0.25, 0.82, 5.4, 6.7, 7.7], "bonds_at_the_saddle": "C–H 1.66 Å", "log10_prefactor": 13.9}, {"step": "CH* → C* + H*", "times": "4", "rev-vdW-DF2": [0.74, 1.53, -1.9, 0.7, 2.6], "r²SCAN+rVV10": [0.84, 1.72, -4.0, -1.0, 1.1], "optB88-vdW": [0.7, 1.61, -2.8, 0.0, 2.0], "RPBE": [0.85, 1.56, -2.3, 0.4, 2.3], "bonds_at_the_saddle": "C–H 1.71 Å", "log10_prefactor": 14.2}, {"step": "CN* + H* → HCN*", "times": "4", "rev-vdW-DF2": [-0.13, 0.58, 7.3, 8.4, 9.2], "r²SCAN+rVV10": [-0.14, 0.62, 6.9, 8.1, 8.9], "optB88-vdW": [-0.24, 0.59, 7.3, 8.4, 9.2], "RPBE": [-0.23, 0.44, 8.8, 9.6, 10.2], "bonds_at_the_saddle": "C–H 1.54 Å", "log10_prefactor": 13.5}, {"step": "HCN* → HCN(g)", "times": "4", "rev-vdW-DF2": [2.09, 2.09, -4.6, -0.8, 1.8], "r²SCAN+rVV10": [2.2, 2.2, -5.7, -1.8, 1.0], "optB88-vdW": [2.12, 2.12, -4.9, -1.0, 1.6], "RPBE": [1.32, 1.32, 3.7, 6.0, 7.6], "log10_prefactor": 17.6}, {"step": "2 C* → C2*", "times": "2", "rev-vdW-DF2": [-0.7, 0.98, 2.5, 4.3, 5.5], "r²SCAN+rVV10": [-0.61, 1.2, 0.1, 2.3, 3.9], "optB88-vdW": [-0.44, 1.04, 1.8, 3.7, 5.0], "RPBE": [-0.84, 0.9, 3.3, 5.0, 6.1], "bonds_at_the_saddle": "C–C 2.20 Å", "log10_prefactor": 12.9}, {"step": "2 H* → H2*", "times": "10", "rev-vdW-DF2": [0.09, 0.53, 7.7, 8.7, 9.4], "r²SCAN+rVV10": [0.08, 0.51, 8.0, 8.9, 9.5], "optB88-vdW": [0.07, 0.58, 7.2, 8.2, 9.0], "RPBE": [0.02, 0.5, 8.0, 8.9, 9.6], "bonds_at_the_saddle": "H–H 1.12 Å", "log10_prefactor": 13.3}, {"step": "H2* → H2(g)", "times": "10", "rev-vdW-DF2": [0.39, 0.39, 10.4, 10.9, 11.3], "r²SCAN+rVV10": [0.43, 0.43, 9.9, 10.5, 11.0], "optB88-vdW": [0.38, 0.38, 10.4, 11.0, 11.3], "RPBE": [0.17, 0.17, 12.7, 12.8, 12.9], "log10_prefactor": 14.3}, {"step": "Ti* → Ti(s)", "reaction_energy_eV": {"rev-vdW-DF2": -0.28, "r²SCAN+rVV10": -0.21, "optB88-vdW": -0.27, "RPBE": -0.27}}]}, {"dose": "H2", "sum": "8 H2(g) + 2 C2* → 4 CH4(g)", "steps": [{"step": "H2(g) → H2*", "times": "8", "rev-vdW-DF2": [-0.39, 0.0, 5.8, 5.7, 5.7], "r²SCAN+rVV10": [-0.43, 0.0, 5.8, 5.7, 5.7], "optB88-vdW": [-0.38, 0.0, 5.8, 5.7, 5.7], "RPBE": [-0.17, 0.0, 5.8, 5.7, 5.7]}, {"step": "H2* → 2 H*", "times": "8", "rev-vdW-DF2": [-0.09, 0.43, 8.0, 8.7, 9.1], "r²SCAN+rVV10": [-0.08, 0.42, 8.2, 8.8, 9.2], "optB88-vdW": [-0.07, 0.51, 7.2, 8.0, 8.5], "RPBE": [-0.02, 0.48, 7.6, 8.3, 8.8], "bonds_at_the_saddle": "H–H 1.12 Å", "log10_prefactor": 12.5}, {"step": "C2* + H* → CHC*", "times": "2", "rev-vdW-DF2": [-0.15, 0.78, 5.1, 6.6, 7.6], "r²SCAN+rVV10": [-0.16, 0.83, 4.6, 6.1, 7.2], "optB88-vdW": [-0.17, 0.81, 4.7, 6.2, 7.3], "RPBE": [-0.21, 0.79, 5.0, 6.5, 7.5], "bonds_at_the_saddle": "C–H 1.62 Å", "log10_prefactor": 13.4}, {"step": "CHC* + H* → CH2C*", "times": "2", "rev-vdW-DF2": [-0.49, 0.59, 6.8, 7.9, 8.7], "r²SCAN+rVV10": [-0.53, 0.59, 6.7, 7.9, 8.7], "optB88-vdW": [-0.55, 0.59, 6.8, 7.9, 8.7], "RPBE": [-0.68, 0.53, 7.4, 8.5, 9.2], "bonds_at_the_saddle": "C–H 1.72 Å", "log10_prefactor": 13.1}, {"step": "CH2C* + H* → CH2CH*", "times": "2", "rev-vdW-DF2": [-0.22, 0.53, 8.0, 8.9, 9.6], "r²SCAN+rVV10": [-0.28, 0.55, 7.8, 8.8, 9.5], "optB88-vdW": [-0.22, 0.58, 7.5, 8.5, 9.3], "RPBE": [-0.25, 0.54, 7.9, 8.9, 9.5], "bonds_at_the_saddle": "C–H 1.68 Å", "log10_prefactor": 13.6}, {"step": "CH2CH* → C2H2* + H*", "times": "2", "rev-vdW-DF2": [0.13, 0.69, 6.6, 7.7, 8.5], "r²SCAN+rVV10": [0.15, 0.69, 6.6, 7.7, 8.5], "optB88-vdW": [0.13, 0.73, 6.2, 7.3, 8.2], "RPBE": [0.15, 0.8, 5.4, 6.7, 7.6], "bonds_at_the_saddle": "C–H 1.49 Å", "log10_prefactor": 13.8}, {"step": "C2H2* → 2 CH*", "times": "2", "rev-vdW-DF2": [-0.04, 1.14, 2.0, 4.0, 5.4], "r²SCAN+rVV10": [-0.25, 1.14, 2.0, 4.0, 5.4], "optB88-vdW": [-0.15, 1.13, 2.1, 4.0, 5.4], "RPBE": [0.13, 1.25, 0.9, 3.1, 4.6], "bonds_at_the_saddle": "C–C 2.20 Å", "log10_prefactor": 14.0}, {"step": "CH* + H* → CH2*", "times": "4", "rev-vdW-DF2": [-0.16, 0.63, 6.7, 7.8, 8.7], "r²SCAN+rVV10": [-0.13, 0.75, 5.5, 6.8, 7.8], "optB88-vdW": [-0.1, 0.73, 5.7, 7.0, 8.0], "RPBE": [-0.25, 0.57, 7.4, 8.4, 9.2], "bonds_at_the_saddle": "C–H 1.66 Å", "log10_prefactor": 13.4}, {"step": "CH2* + H* → CH3*", "times": "4", "rev-vdW-DF2": [-0.02, 0.78, 4.4, 5.9, 6.9], "r²SCAN+rVV10": [-0.04, 0.8, 4.1, 5.7, 6.7], "optB88-vdW": [-0.06, 0.77, 4.5, 5.9, 7.0], "RPBE": [-0.19, 0.7, 5.2, 6.6, 7.5], "bonds_at_the_saddle": "C–H 1.67 Å", "log10_prefactor": 12.7}, {"step": "CH3* + H* → CH4*", "times": "4", "rev-vdW-DF2": [-0.33, 0.63, 7.4, 8.5, 9.3], "r²SCAN+rVV10": [-0.35, 0.66, 7.1, 8.3, 9.1], "optB88-vdW": [-0.35, 0.63, 7.4, 8.5, 9.4], "RPBE": [-0.51, 0.54, 8.4, 9.3, 10.0], "bonds_at_the_saddle": "C–H 1.75 Å", "log10_prefactor": 14.1}, {"step": "CH4* → CH4(g)", "times": "4", "rev-vdW-DF2": [0.44, 0.44, 9.9, 10.6, 11.0], "r²SCAN+rVV10": [0.51, 0.51, 9.2, 10.0, 10.5], "optB88-vdW": [0.46, 0.46, 9.8, 10.4, 10.9], "RPBE": [0.04, 0.04, 13.0, 13.1, 13.1], "log10_prefactor": 14.5}]}]}, "competing_reactions": {"fastest_steps_of_each_reactant_and_ligand": {"Ti(N(CH3)2)4*": [{"step": "Ti(N(CH3)2)4* → Ti(N(CH3)2)3* + N(CH3)2*", "values": "as above"}, {"step": "Ti(N(CH3)2)4* + H* → Ti(N(CH3)2)3* + HN(CH3)2*", "note": "Its top isn't a converged saddle, but is held where a learned potential's was.", "rev-vdW-DF2": [-1.8, 0.84, 6.1, 7.7, 8.8], "r²SCAN+rVV10": [-1.89, 0.93, 5.2, 6.9, 8.1], "optB88-vdW": [-1.79, 0.81, 6.5, 8.0, 9.0], "RPBE": [-2.37, 0.42, 10.7, 11.4, 12.0], "log10_prefactor": 15.1}, {"step": "Ti(N(CH3)2)4* → Ti(CH3NCH2)(N(CH3)2)3* + H*", "rev-vdW-DF2": [-0.34, 0.91, 5.1, 6.5, 7.5], "r²SCAN+rVV10": [-0.29, 1.0, 4.1, 5.7, 6.8], "optB88-vdW": [-0.29, 0.99, 4.2, 5.8, 6.9], "RPBE": [-0.21, 1.08, 3.4, 5.1, 6.3], "bonds_at_the_saddle": "C–H 1.65 Å", "log10_prefactor": 14.5}, {"step": "Ti(N(CH3)2)4* → Ti(N(CH3)2)4(g)", "rev-vdW-DF2": [2.84, 2.84, -4.7, 0.3, 3.8], "r²SCAN+rVV10": [3.1, 3.1, -7.5, -2.0, 1.9], "optB88-vdW": [2.9, 2.9, -5.3, -0.2, 3.4], "RPBE": [-0.13, 0.0, 13.0, 13.1, 13.1], "log10_prefactor": 25.3}], "SiCl4*": [{"step": "SiCl4* → SiCl3* + Cl*", "rev-vdW-DF2": [-2.53, 0.11, 12.2, 12.4, 12.5], "r²SCAN+rVV10": [-2.41, 0.28, 10.4, 10.9, 11.2], "optB88-vdW": [-2.5, 0.1, 12.3, 12.5, 12.6], "RPBE": [-2.22, 0.2, 11.2, 11.6, 11.8], "bonds_at_the_saddle": "Si–Cl 2.24 Å", "log10_prefactor": 13.3}, {"step": "SiCl4* → SiCl4(g)", "rev-vdW-DF2": [0.8, 0.8, 7.9, 9.2, 10.1], "r²SCAN+rVV10": [0.83, 0.83, 7.6, 9.0, 9.9], "optB88-vdW": [0.89, 0.89, 6.9, 8.4, 9.4], "RPBE": [-0.18, 0.0, 13.0, 13.1, 13.1], "log10_prefactor": 16.2}], "H2*": [{"step": "H2* → H2(g)", "values": "as above"}, {"step": "H2* → 2 H*", "values": "as above"}], "N(CH3)2*": [{"step": "N(CH3)2* → CH3NCH2* + H*", "values": "as above"}]}, "the_precursor_alone": {"about": "One dose and purge of the precursor on the clean face at 400 °C, in rev-vdW-DF2's simulation.", "gases_given_off_less_taken_up_per_nm2": {"H2(g)": 30, "HCN(g)": 11, "Ti(N(CH3)2)4(g)": -3.2, "HN(CH3)2(g)": 0.52, "CH3NCH2(g)": 0.22}, "left_on_each_nm2": {"C2*": 6.3, "Si*": 2.5, "N*": 0.75, "SiN(CH3)2*": 0.23}, "one_of_its_routes": "2/3 TiSi2(s) + Ti(N(CH3)2)4(g) → 1/3 Ti5Si4(s) + 4 HCN(g) + 10 H2(g) + 2 C2*", "steps": [{"step": "Ti(N(CH3)2)4(g) → Ti(N(CH3)2)4*", "values": "as above"}, {"step": "Ti(N(CH3)2)4* → Ti(N(CH3)2)3* + N(CH3)2*", "values": "as above"}, {"step": "Ti(N(CH3)2)3* → Ti(N(CH3)2)2* + N(CH3)2*", "values": "as above"}, {"step": "Ti(N(CH3)2)2* → Ti(CH3NCH2)(N(CH3)2)* + H*", "values": "as above"}, {"step": "Ti(CH3NCH2)(N(CH3)2)* → Ti(N(CH3)2)* + CH3NCH2*", "values": "as above"}, {"step": "Ti(N(CH3)2)* → Ti(CH3NCH2)* + H*", "values": "as above"}, {"step": "Ti(CH3NCH2)* → Ti* + CH3NCH2*", "values": "as above"}, {"step": "N(CH3)2* → CH3NCH2* + H*", "times": "2", "values": "as above"}, {"step": "CH3NCH2* → CH3NCH* + H*", "times": "4", "values": "as above"}, {"step": "CH3NCH* → CH3NC* + H*", "times": "4", "values": "as above"}, {"step": "CH3NC* → CH2NC* + H*", "times": "4", "values": "as above"}, {"step": "CH2NC* → CN* + CH2*", "times": "4", "values": "as above"}, {"step": "CH2* → CH* + H*", "times": "4", "values": "as above"}, {"step": "CH* → C* + H*", "times": "4", "values": "as above"}, {"step": "CN* + H* → HCN*", "times": "4", "values": "as above"}, {"step": "HCN* → HCN(g)", "times": "4", "values": "as above"}, {"step": "2 C* → C2*", "times": "2", "values": "as above"}, {"step": "2 H* → H2*", "times": "10", "values": "as above"}, {"step": "H2* → H2(g)", "times": "10", "values": "as above"}, {"step": "Ti* → Ti(s)", "values": "as above"}, {"step": "5/6 TiSi2(s) → 1/6 Ti5Si4(s) + Si*", "times": "2", "reaction_energy_eV": {"rev-vdW-DF2": -0.44, "r²SCAN+rVV10": -0.5, "optB88-vdW": -0.53, "RPBE": -0.46}}, {"step": "1/2 Ti(s) + Si* → 1/2 TiSi2(s)", "times": "2", "reaction_energy_eV": {"rev-vdW-DF2": -0.21, "r²SCAN+rVV10": -0.22, "optB88-vdW": -0.13, "RPBE": -0.18}}]}, "by_thermodynamics": {"about": "Each reactant's most favourable overall reaction by itself or with the film, whatever its rate, among the calculated solids and this network's gases, by rev-vdW-DF2's free energy at 300 °C.", "Ti(N(CH3)2)4": {"reaction": "11/3 TiSi2(s) + Ti(N(CH3)2)4(g) → 22/3 SiC(s) + 2/3 TiC(s) + 4 TiN(s) + 12 H2(g)", "electronic energy, and free energy at 200, 300 and 400 °C with each gas at 1 bar, in eV": {"rev-vdW-DF2": [-8.92, -16.74, -17.83, -18.94], "r²SCAN+rVV10": [-9.59, -17.41, -18.49, -19.6], "optB88-vdW": [-10.24, -18.06, -19.14, -20.25], "RPBE": [-4.33, -12.15, -13.23, -14.34]}, "agreement": "The functionals agree on the sign at 300 °C, where they differ by up to 5.91 eV, or 34% of its mean size."}, "SiCl4": {"reaction": "TiSi2(s) + SiCl4(g) → 3 Si(s) + TiCl4(g)", "electronic energy, and free energy at 200, 300 and 400 °C with each gas at 1 bar, in eV": {"rev-vdW-DF2": [-0.27, -0.35, -0.36, -0.38], "r²SCAN+rVV10": [-0.23, -0.3, -0.32, -0.34], "optB88-vdW": [-0.7, -0.78, -0.79, -0.81], "RPBE": [-0.36, -0.43, -0.45, -0.47]}, "agreement": "The functionals agree on the sign at 300 °C, where they differ by up to 0.47 eV, or 98% of its mean size."}, "H2": "none"}, "decomposition_in_the_gas": {"method": "Single points in Gaussian bases in our DFT code, on PBE0-D3(BJ) structures, for the single steps that a search with the learned potential OrbMol-v2 found likeliest. Saddles have transition-state theory's rates, and bonds that break without one a ceiling, from rejoining at every collision. The rates are for 10 Pa of the vapour in 100 Pa of N2, and are forward ones alone, so less is lost where the products rejoin. Surfaces, chains and routes of several steps aren't counted, and can be far faster. Against 5 measured rates of silanes' and aluminium alkyls' eliminations at high pressure, the rates were off by a mean factor of 18.1 in ωB97M-V, 19.8 in PBE0-D3(BJ) and 86.0 in r²SCAN-D4. As free-energy barriers, in ωB97M-V, 8 differences between them of over 0.2 eV (0.68 on average) were 29% off, and 100% had the right sign. So ωB97M-V missed our pass mark (tenfold, with differences under 50% off and 85% right in sign). No transition metal's rate was checked, nor the slowing at low pressure. These rates aren't in the simulation.", "Ti(N(CH3)2)4": {"fastest_at_400_°C": "Ti(N(CH3)2)4 → Ti(CH3NCH2)(N(CH3)2)2 + HN(CH3)2", "log10 of the calculated channels' forward rate per second at 200, 300 and 400 °C": {"ωB97M-V": [-4.0, -1.0, 1.2], "PBE0-D3(BJ)": [-3.4, 0.4, 2.3], "r²SCAN-D4": [-4.3, -0.2, 2.1], "ωB97M(2)": [-3.9, -0.7, 1.4], "CCSD(T)": [-4.5, -0.7, 1.4]}}, "SiCl4": {"fastest_at_400_°C": "SiCl4 → SiCl3 + Cl", "log10 of a ceiling on the calculated channels' forward rate per second at 200, 300 and 400 °C": {"ωB97M-V": [-33.7, -25.2, -19.3], "PBE0-D3(BJ)": [-31.8, -23.6, -18.0], "r²SCAN-D4": [-31.6, -23.5, -17.9], "ωB97M(2)": [-33.3, -24.9, -19.1], "CCSD(T)": [-32.7, -24.4, -18.6]}}, "H2": {"fastest_at_400_°C": "H2 → 2 H", "log10 of a ceiling on the calculated channels' forward rate per second at 200, 300 and 400 °C": {"ωB97M-V": [-39.8, -31.6, -25.8], "PBE0-D3(BJ)": [-38.0, -30.1, -24.5], "r²SCAN-D4": [-39.4, -31.3, -25.6], "ωB97M(2)": [-39.8, -31.6, -25.8], "CCSD(T)": [-40.2, -31.9, -26.1]}}}}, "simulated_growth": {"about": "Simulated every 25 °C. Growth is the metal's atoms a nm² in the last cycle, and counts from 0.15. It's unlimited, as in chemical vapour deposition, if it's over 30 or if a dose of the precursor by itself still deposits over a quarter as much after 200 to 1,900 s of it, on the shared steps, which lack any traps or routes that this cycle's add. That deposit may then still be changing, by tenfold or more. What one reactant deposits otherwise is named at about that share, and etching is a net loss of the metal. Such rates assume an endless supply of gas. Self-limited growth needn't be saturated, since the cycle may clear the residues that stop a reactant by itself. A window is where growth is self-limited, the metal's share of the deposit is within 9 at.% of the film's, the precursor doesn't go on depositing with its residues, and no foreign solid is named. One is named only if it's favoured at the end of every dose (in unlimited growth, of the precursor's), among the elements and the incomplete set of compounds, nearly all binary, that were calculated. The face also has to hold over one atom a nm² of each of its foreign elements, even if only in whole ligands, so a solid may be favoured within a window too. Of several, the one that gains most for each of its atoms is named, though another may be more stable. All four functionals put every checked deposition from a halide, a carbonyl or RuO4 too far uphill, by about half of its enthalpy's mean size, so a lack of growth, or etching, may be false even where they agree.", "doubt": "The precursor's carbon has no sink in the model's main runs, so any that stays shuts the face, and limits the growth by assumption. A lack of deposition by the precursor alone, or a window's upper end, is therefore no sign that it's stable. In the other limit, if its carbon can also become graphite with no barrier, which may be too easy, the precursor alone first goes on depositing at 375 °C in rev-vdW-DF2. Only bare C atoms and chains become graphite, so any other fragments can jam the face, and delay that by over 100 K. Near or below the simulated amounts of N*, DFT's layers rebuild the face or react, so their saturation is unsure, and a real face may go on reacting.", "rev-vdW-DF2": {"outcomes": {"50 to 325 °C": "no growth of TiSi2, with solid TiN favoured", "350 to 425 °C": "self-limited growth, off the film's composition, with solid TiN favoured", "450 to 475 °C": "self-limited growth, with solid TiN favoured", "500 °C": "no growth of TiSi2, with solid TiN favoured", "525 °C": "etching, with solid TiC favoured", "550 to 575 °C": "etching, with solid SiC favoured", "600 to 650 °C": "etching, with solid C favoured; a dose converts or removes nearly all of the main solid within reach, so the amounts may depend on that assumed depth"}, "°C": [100, 150, 200, 250, 300, 350, 400], "Ti in a cycle": [0, 0, 0, 0.034, 0.0094, 0.18, 0.95], "Si in a cycle": [0, 0, 0.018, 0.069, 0, 0, 0], "Ti from the precursor alone, with no sink for its carbon": [0, 0, 0, 0.025, 0, 0, 0], "Ti from the precursor alone, if its residues can form solids, and its carbon graphite, with no barrier": [0, 0, 0, 0.028, 0.0065, 0.0081, 30], "still_changing_in_the_last_cycle": "250 to 275 and 350 to 375 °C", "earlier_cycles_that_did_grow_where_the_last_doesn't,_if_ten_or_more": {"250 °C": 17, "275 °C": 32, "300 °C": 26, "325 °C": 15}, "C left in broken ligands by its first dose": [3.7, 11, 11, 11, 11, 13, 13], "at_325_°C_where_the_cycles_give_no_growth": {"left_on_each_nm2": {"N*": 16, "TiCl2*": 3.4, "Ti*": 1.8}, "most_limiting_step": "Ti(CH3NCH2)(N(CH3)2)* → Ti(N(CH3)2)* + CH3NCH2*, in the dose and purge of Ti(N(CH3)2)4. Its barrier on the bare face is 1.59 eV. Made ten times faster both ways, it raises the growth a few cycles later from 0.014 to 0.026, the most of 36 tried that pile up no residue. Over the last 20 of 200 more cycles the mean growth is 0.17 with that haste, and 0.013 without."}}, "r²SCAN+rVV10": {"outcomes": {"50 to 75 °C": "no growth of TiSi2, with solid TiN favoured", "100 °C": "no growth of TiSi2, with solid SiC favoured", "125 to 375 °C": "no growth of TiSi2, with solid TiN favoured", "400 to 450 °C": "no growth of TiSi2, with solid Si3N4 favoured", "475 °C": "no growth of TiSi2, with solid TiN favoured", "500 to 650 °C": "self-limited growth, with solid TiN favoured"}, "°C": [100, 150, 200, 250, 300, 350, 400], "Ti in a cycle": [0, 0, 0, 0, 0.029, 0, 0.031], "Si in a cycle": [0, 0, 0, 0.011, 0.062, 0.013, 0.07], "Ti from the precursor alone, with no sink for its carbon": [0, 0, 0, 0, 0.0078, 0.0085, 0], "Ti from the precursor alone, if its residues can form solids, and its carbon graphite, with no barrier": [0, 0, 0, 0, 0.0089, 0.013, 0], "still_changing_in_the_last_cycle": "300 to 425 °C", "earlier_cycles_that_did_grow_where_the_last_doesn't,_if_ten_or_more": {"350 °C": 21, "375 °C": 18, "400 °C": 18}, "C left in broken ligands by its first dose": [3.4, 4.2, 11, 11, 11, 11, 11], "at_400_°C_where_the_cycles_give_no_growth": {"left_on_each_nm2": {"N*": 16, "Si*": 8.9, "TiCl3*": 0.72, "TiCl2*": 0.17}, "most_limiting_step": "None was found within a few cycles, but making NH2* + H* → NH3* ten times faster both ways helps later. Over the last 20 of 200 more cycles the mean growth is 0.0079 with that haste, and 0.0022 without. No other step was followed so long."}}, "optB88-vdW": {"outcomes": {"50 to 375 °C": "no growth of TiSi2, with solid TiN favoured", "400 to 450 °C": "self-limited growth, off the film's composition, with solid TiN favoured", "475 to 500 °C": "self-limited growth, off the film's composition, with solid TiN favoured; a dose converts or removes nearly all of the main solid within reach, so the amounts may depend on that assumed depth", "525 to 550 °C": "etching, with solid SiC favoured", "575 to 650 °C": "etching, with solid C favoured; a dose converts or removes nearly all of the main solid within reach, so the amounts may depend on that assumed depth"}, "°C": [100, 150, 200, 250, 300, 350, 400], "Ti in a cycle": [0, 0, 0, 0.034, 0.016, 0, 0.17], "Si in a cycle": [0, 0, 0, 0.083, 0, 0, 0], "Ti from the precursor alone, with no sink for its carbon": [0, 0, 0, 0, 0.027, 0, 0], "Ti from the precursor alone, if its residues can form solids, and its carbon graphite, with no barrier": [0, 0, 0, 0.007, 0.02, 0.0053, 11], "still_changing_in_the_last_cycle": "275 to 325 and 375 to 425 °C", "where_the_film_loses_almost_only_Si,_which_can't_last": "50 °C", "earlier_cycles_that_did_grow_where_the_last_doesn't,_if_ten_or_more": {"275 °C": 27, "300 °C": 33, "325 °C": 19, "350 °C": 20, "375 °C": 42}, "C left in broken ligands by its first dose": [4.3, 11, 11, 11, 11, 11, 14], "at_375_°C_where_the_cycles_give_no_growth": {"left_on_each_nm2": {"N*": 16, "TiCl2*": 3.4, "Ti*": 1.5}, "most_limiting_step": "CN* + H* → HCN*, in the dose and purge of Ti(N(CH3)2)4. Its barrier on the bare face is 0.59 eV. Made ten times faster both ways, it raises the growth a few cycles later from 0.0043 to 0.0078, the most of 33 tried that pile up no residue. Over the last 20 of 200 more cycles the mean growth is 0.015 with that haste, and 0.00082 without."}}, "RPBE": {"outcomes": {"50 to 650 °C": "no growth of TiSi2"}, "°C": [100, 150, 200, 250, 300, 350, 400], "Ti in a cycle": [0, 0, 0, 0, 0, 0, 0], "Si in a cycle": [0, 0, 0, 0, 0, 0, 0], "Ti from the precursor alone, with no sink for its carbon": [0, 0, 0, 0, 0, 0, 0], "Ti from the precursor alone, if its residues can form solids, and its carbon graphite, with no barrier": [0, 0, 0, 0, 0, 0, 0], "C left in broken ligands by its first dose": [0, 0, 0, 0, 0, 0, 0], "at_400_°C_where_the_cycles_give_no_growth": {"left_on_each_nm2": {"Si*": 3.3}}}, "rev-vdW-DF2, if every adsorbate crowds every other": {"50 to 75 °C": "no growth of TiSi2", "100 °C": "no growth of TiSi2, with solid TiN favoured", "125 to 150 °C": "no growth of TiSi2, with solid TiC favoured", "175 to 325 °C": "no growth of TiSi2, with solid TiN favoured", "350 °C": "self-limited growth, off the film's composition, with solid TiN favoured", "375 to 400 °C": "no growth of TiSi2, with solid TiN favoured", "425 to 450 °C": "no growth of TiSi2", "475 °C": "self-limited growth, off the film's composition", "500 °C": "self-limited growth, off the film's composition, with solid TiC favoured", "525 to 575 °C": "self-limited growth, with solid TiC favoured", "600 °C": "self-limited growth", "625 to 650 °C": "etching"}, "rev-vdW-DF2, if a metal atom can join or leave the film with one halogen, as at a kink": {"50 to 325 °C": "no growth of TiSi2, with solid TiN favoured", "350 to 425 °C": "self-limited growth, off the film's composition, with solid TiN favoured", "450 °C": "self-limited growth, off the film's composition, with solid TiN favoured; a dose converts or removes nearly all of the main solid within reach, so the amounts may depend on that assumed depth", "475 to 500 °C": "self-limited growth, with solid TiN favoured", "525 °C": "no growth of TiSi2, with solid SiC favoured", "550 to 575 °C": "etching, with solid SiC favoured", "600 to 650 °C": "etching, with solid C favoured; a dose converts or removes nearly all of the main solid within reach, so the amounts may depend on that assumed depth"}}, "one_simulated_cycle": {"about": "Cycle 100 of rev-vdW-DF2's simulation at 375 °C, on each nm². Only the largest amounts are given.", "doses": [{"dose": "Ti(N(CH3)2)4", "gases_given_off_less_taken_up": {"H2(g)": 6.4, "HCN(g)": 2.4, "Ti(N(CH3)2)4(g)": -0.67, "HN(CH3)2(g)": 0.082, "CH3NCH2(g)": 0.059}, "left_after_its_purge": {"N*": 13, "TiCl2*": 3.4, "Ti*": 2.0, "C2*": 1.3}, "change_in_solids": {"Ti(s)": 0.67}}, {"dose": "SiCl4", "gases_given_off_less_taken_up": {}, "left_after_its_purge": {"N*": 13, "TiCl2*": 3.4, "Ti*": 2.0, "C2*": 1.3}, "change_in_solids": {}}, {"dose": "H2", "gases_given_off_less_taken_up": {"H2(g)": -5.1, "CH4(g)": 2.3, "C2H4(g)": 0.16, "NH3(g)": 0.083, "HCN(g)": 0.048, "C2H2(g)": 0.006}, "left_after_its_purge": {"N*": 13, "TiCl2*": 3.4, "Ti*": 2.0}, "change_in_solids": {}}], "atoms_still_piling_up_in_each_cycle": {"N": 0.0074}}, "simulated_window_up_to_400_°C": {"rev-vdW-DF2": "none", "r²SCAN+rVV10": "none", "optB88-vdW": "none", "RPBE": "none", "agreement": "No functional has one.", "rev-vdW-DF2, if every adsorbate crowds every other": "none", "rev-vdW-DF2, if the steps whose tops weren't found have no barrier": "none", "rev-vdW-DF2, if a metal atom can join or leave the film with one halogen, as at a kink": "none", "self-limited growth, without the window's other conditions": {"rev-vdW-DF2": "350 to 400 °C", "r²SCAN+rVV10": "none", "optB88-vdW": "400 °C", "RPBE": "none"}}}